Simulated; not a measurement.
{"formula": "BaPt2Al5", "space_group": "Immm", "property": "optical response and colour of a metal", "method": {"name": "r²SCAN", "program": "dft", "known_error": "In our tests on 21 metals, its reflectance near 633 nm missed the measured one by 4 percentage points in the median, but by 19 to 28 in copper, TiN and AuAl₂, and in an earlier test by 38 in VN."}, "notes": ["The spectrum is that of independent particles, without local fields or spin–orbit coupling. The free electrons' damping isn't calculated, but taken as 0.1 eV. The transitions between bands are smeared by 0.1 eV, and their lifetimes, which would smooth peaks and dips, are left out.", "A reflectance is a flat surface's at normal incidence, and the colour is that of its mirror reflection in daylight. They and ε are means over polarisations. The film is free-standing and has that mean ε, and the sunlight is AM1.5G. The sphere is far smaller than the wavelength, and a value for a range is a mean over photon energy.", "The lowest plasmon is taken as the first energy at which ε₁ rises through zero with an ε₂ under 2, or under 5 if that zero is sharp. The strongest peak of energy loss can lie far higher. Over 8 eV ε₁ often grazes zero, so the plasmon can be many eV wide, and another zero could have counted. Its energy hasn't been tested against measurement."], "structure": {"cell": {"a": 4.209, "b": 7.301, "c": 10.401}, "sites": [["Ba", "2a", 0, 0, 0], ["Pt", "4j", 0.5, 0, 0.2713], ["Al", "2d", 0.5, 0, 0.5], ["Al", "8l", 0, 0.1888, 0.3355]], "relaxed_in": "r²SCAN", "starting_structure": "a calculated one from the Open Quantum Materials Database"}, "values": {"unscreened_plasma_energy_of_free_electrons_eV": 4.77, "least_unscreened_plasma_energy_over_polarisations_eV": 3.96, "polarisation_of_plasmon_and_onset": "along a", "lowest_plasmon_eV": 13.15, "interband_onset_eV": null, "reflectance_percent": {"450 nm": 48, "550 nm": 52, "633 nm": 61, "650 nm": 61}, "permittivity_at_633_nm": {"ε1": -5.1, "ε2": 16}, "interband_ε2": {"0.5 eV": 29, "0.75 eV": 30, "1 eV": 32, "1.25 eV": 30, "1.5 eV": 23, "2 eV": 15, "3 eV": 11, "5 eV": 6.8}, "plasmonic_quality_−ε1/ε2_at_633_nm": 0.33, "colour_CIELAB": {"L*": 78, "a*": 5, "b*": 5, "C*": 8}, "sunlight_absorbed_by_an_opaque_piece_percent": 41, "daylight_through_a_10_nm_film_percent": 31, "width_of_hyperbolic_range_eV": 0.0, "absorption_of_a_small_sphere_in_water_um2_per_um3": {"400 to 700 nm": 20, "700 to 1350 nm": 5.1}, "mean_interband_ε2_from_800_to_2500_nm": 29}, "ground_state": {"method": "r²SCAN", "program": "dft", "energy_above_hull_meV_per_atom": 0, "magnetic_order": "none"}, "notes_on_the_results": {"notes": ["The free electrons' plasma energy is 4.77 eV (5.8 along a, 4.0 along b and 4.4 along c). The plasmon is given for light polarised along a, where the crystal conducts best. That polarisation's ε₁ first rises through zero at 2.43 eV, but with an ε₂ of 7.0 that is too damped to count as a plasmon. The lowest zero that is sharp, or has little loss, is the plasmon at 13.15 eV.", "For light polarised along a, the ε₂ of the transitions between bands is already over 1 at 0.3 eV, the lowest energy that is looked at, so no onset is given. A clear window, in which it stays under 1 just above the plasmon, is looked for only where the plasmon lies under 5 eV.", "At 633 nm, by axis, ε is −11 + 8.8i along a, −3.3 + 18i along b and −1.5 + 20i along c. Depending on the polarisation, it reflects 71% along a, 56% along b and 55% along c, a contrast of 16 points.", "The absorption of a small sphere of it in water has no strong, clear peak between 0.5 and 5 eV, but rises to 76 μm² per μm³ by 5 eV. The sphere's plasmon needs ε₁ near −3.5 and a small ε₂.", "From 1.06 eV to 1.79 eV, ε₁ is negative for one polarisation and positive for another, and that is the widest of several such stretches. But to count as hyperbolic it has to be larger in size than ε₂ in both, and no such range is 0.05 eV wide. Within that stretch it comes nearest at 1.52 eV, where ε is −21 + 21i along a, −2.4 + 27i along b and 4.0 + 23i along c."]}, "run_times": {"this_property": ["r²SCAN single point with independent-particle optics (8 atoms, 360 k-points, 62 empty bands, k·p interpolation between the k-points): 6.0 min on 4 vCPUs (AMD EPYC)."]}}